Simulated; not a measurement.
{"property": "adsorption energy", "adsorbate": "Fe(acac)3", "adsorbate_name": "tris(acetylacetonato)iron", "adsorbate_formula": "C15H21FeO6", "surface": "α-cristobalite SiO₂(101) with 4.9 single silanols per nm²", "series": ["Adsorption of compounds of Fe on α-cristobalite SiO₂(101) with 4.9 single silanols per nm², changing the ligands", "Adsorption of the compounds M(acac)3 on α-cristobalite SiO₂(101) with 4.9 single silanols per nm², changing the central atom M", "Adsorption of Fe(acac)3 on the metals, nitrides and oxides that meet in selective deposition, changing the surface"], "definition": "The energy of the slab with one adsorbate, less those of the relaxed clean slab and the free adsorbate, so that a negative one means binding. It has no zero-point, thermal or spin–orbit term.", "method": "Plane-wave PAW DFT, with a dipole correction and Gaussian smearing of 0.01 eV, extrapolated to none. r²SCAN+rVV10 relaxed the slabs at a cutoff of 570 eV with the Γ point. rev-vdW-DF2, RPBE-D3, HSE06-D3 and ωB97M-V are self-consistent single points on those structures, at 510 eV (570 for ωB97M-V). D3 is the dftd3 library's, with zero damping for RPBE and Becke–Johnson damping for HSE06. The free adsorbate is in a box, at Γ, relaxed from a conformer that the learned potential OrbMol chose. The DFT code's cutoffs are the middle of a smooth edge, and its single points have its search for lower electronic states. Its runs with the adsorbate are spin-polarised, with the total moment held.", "slab": "The slab was cut from the bulk crystal, with two sheets of tetrahedra. Its lowest layers are held at the bulk's places, and their cut bonds are capped with H. Its top was annealed with the learned potential PET-MAD-S 1.6, and r²SCAN+rVV10 then chose among several forms. Its cell has 64 O, 32 Si and 16 H, and one adsorbate on one side, which is 0.61 per nm².", "search": "The learned potential PET-MAD with D3 and another learned potential proposed poses from 240 starts and 56 further moves. DFT took a few steps in 10 trials, and went on to relax 3. The search was for the whole molecule, and didn't look for its reactions, whose products may lie much lower. Starts were put in contact, so a barrier may lie between the gas and a structure here.", "known_errors": "Against 14 measured energies of small molecules on hydroxylated silica, r²SCAN+rVV10 failed our check. It missed them by 0.51 eV on average (95% of their mean), mostly binding too strongly, and changes between like cases by 0.30 eV (326%). The other methods' errors in the energies were 83% in rev-vdW-DF2, 78% in RPBE-D3, 101% in HSE06-D3 and 93% in ωB97M-V. All but one of those cases set a powder against the best site of a small patch of glass, which has deep hollows and strained Si. They leave out additions across a Si–O bond, by a rule made after the first results. On quartz, the one crystal, r²SCAN+rVV10's error was 5%. None of those adsorbates had Fe. In 76 adsorptions of molecules on silicon and, less often, its oxide and nitride, mostly weak ones, the mean differences from our values corrected to CCSD(T) were 8% (0.05 eV) for r²SCAN+rVV10, 10% for rev-vdW-DF2, 12% for ωB97M-V, 15% for RPBE-D3 and 17% for HSE06-D3. In 70 random cases, two searches that were at least as thorough as this one differed by over 0.05 eV in five (by up to 1.2 eV, or about 50%), and in a sixth only one of them found a minimum with the molecule whole. So a lower structure is missed in a few per cent or more. In 25 cases, 1.3 to 2 times the area moved the energy by 0.02 eV on average (1%), and 0.19 at most. In 27 cases on nine crystalline faces, a slab half as thick again moved it by 0.01 eV on average (1%) and 0.08 at most, but on rutile TiO₂(110) the thickness moved it by up to 0.3 eV (12%).", "adsorption_energy_eV": {"r²SCAN+rVV10": -1.52, "rev-vdW-DF2": -1.37, "RPBE-D3": -1.37, "HSE06-D3": -1.54, "ωB97M-V": -1.52}, "agreement": "The 5 functionals agree on the sign. They span 0.17 eV, or 11% of r²SCAN+rVV10's value.", "log10_of_the_desorption_rate_per_s": {"about": "Only an estimate, which takes the binding energy for the barrier. Its prefactor of 1e16 per second is assumed, and could be off by two or three powers of ten. Each 0.1 eV of error in the energy is about another, and r²SCAN+rVV10 mostly binds too strongly, so the true rate is probably higher, and may lie outside the range. A reaction may come first.", "150 °C": {"r²SCAN+rVV10": -2, "range_over_the_functionals": [-2, 0]}, "300 °C": {"r²SCAN+rVV10": 3, "range_over_the_functionals": [2, 4]}}, "in_r²SCAN+rVV10": {"geometry": {"about": "A bond here is a distance within 0.4 Å of the sum of two covalent radii, or 0.3 Å with H.", "binding": "No atom of it is within bonding distance of the surface. It accepts 2 hydrogen bonds.", "hydrogen_bonds_ang": [{"surface O–H···O": 1.69}, {"surface O–H···O": 1.7}], "height_of_its_lowest_C_over_the_outermost_O_ang": 1.1, "its_most_changed_bonds_free_and_adsorbed_ang": {"Fe–O": [[1.989, 2.059], [2.016, 1.969], [2.008, 2.042], [2.017, 1.992]], "C–O": [[1.269, 1.285], [1.27, 1.286], [1.268, 1.272], [1.27, 1.274]]}, "largest_move_in_the_slab_but_for_H_ang": {"O": 0.38}, "shortest_distance_to_its_periodic_images_ang": 4.57}, "parts_of_the_energy_eV": {"straining_the_slab": 0.26, "straining_the_adsorbate": 0.09, "between_its_periodic_images_without_the_slab": -0.02, "joining_the_two_in_those_shapes": -1.85}, "rVV10's_term_within_the_whole_eV": -0.6, "bader_charges_e": {"net_on_the_adsorbate's_atoms": 0.08, "at_its_closest_bonds_before_and_after": {"surface H (which had bonds to 1 O)": [0.62, 0.66], "adsorbate O (which had bonds to 1 C and 1 Fe)": [-1.21, -1.23]}}, "dipole_of_the_free_adsorbate_debye": 1.14, "shift_of_the_vacuum_level_on_adsorption_eV": -0.85, "moments_muB": {"free_adsorbate": 5.0, "clean_slab": 0.0, "slab_with_the_adsorbate": 5.0, "of_which_on_the_adsorbate_by_hirshfeld": 5.01}, "other_relaxed_structures": [{"binding": "No atom of it is within bonding distance of the surface. It accepts 2 hydrogen bonds.", "energy_from_the_same_zero_eV": -1.49}], "structure": {"about": "In Å, from the slab's nearest atom, with z along the outward normal.", "cell_ang": [[12.857, 0.0, 0.0], [-2.052, 12.692, 0.0], [0.0, 0.0, 32.0]], "adsorbate": ["Fe 1.27 0.29 2.87", "C -1.81 -1.87 0.68", "C -0.92 -1.49 1.82", "O 0.04 -0.67 1.55", "C -1.16 -2.02 3.08", "C -0.40 -1.75 4.22", "C -0.72 -2.41 5.52", "O 0.59 -0.95 4.25", "H -1.21 -2.33 -0.11", "H -2.27 -0.97 0.25", "H -2.59 -2.56 0.97", "H -1.98 -2.72 3.18", "H -0.93 -1.65 6.27", "H 0.15 -2.96 5.87", "H -1.57 -3.09 5.45", "C 2.92 3.65 0.79", "C 1.93 2.88 1.61", "O 1.90 1.61 1.42", "C 1.07 3.55 2.48", "C 0.04 2.92 3.19", "C -0.96 3.75 3.93", "O -0.13 1.66 3.24", "H 2.64 3.62 -0.26", "H 2.98 4.70 1.09", "H 3.91 3.19 0.88", "H 1.13 4.63 2.51", "H -1.96 3.49 3.58", "H -0.80 4.82 3.81", "H -0.92 3.49 4.99", "C 5.08 -1.34 1.80", "C 4.08 -0.50 2.53", "O 2.85 -0.79 2.35", "C 4.53 0.55 3.35", "C 3.69 1.32 4.16", "C 4.28 2.37 5.06", "O 2.43 1.21 4.20", "H 6.07 -1.30 2.26", "H 5.16 -0.95 0.78", "H 4.72 -2.37 1.73", "H 5.60 0.71 3.42", "H 5.36 2.41 5.01", "H 3.87 3.34 4.78", "H 3.96 2.17 6.09"], "nearest_atoms_of_the_slab": ["H 0.00 0.00 0.00", "H 2.88 0.86 0.25", "H 3.38 -2.09 -0.52", "O 2.32 2.09 -2.23", "O 3.44 0.44 -0.45", "O -0.52 -4.14 -1.77", "O -0.07 0.45 -0.88", "O 3.68 -2.99 -0.72", "O 1.14 5.34 -1.78", "H 6.56 -3.16 -0.19", "O -4.20 -0.91 -1.78", "O 0.61 -1.78 -2.24", "O 7.29 -2.56 -0.34", "O -1.71 -0.79 -2.64", "H -0.21 2.63 -0.44", "O 4.90 2.24 -1.79", "Si 3.64 1.22 -1.85", "Si -0.20 -0.38 -2.26", "O 6.05 -1.09 -2.20", "O -0.47 3.57 -0.49", "O 3.64 5.56 -2.50", "Si -3.18 -0.15 -2.78", "Si 0.50 -3.33 -2.73", "Si -0.13 4.34 -1.88", "Si -1.80 -5.14 -1.86", "O -3.11 -4.27 -2.22", "O 5.32 6.56 -0.73", "Si 7.39 -1.91 -1.83"]}}, "orbital_levels_from_the_vacuum_eV": {"about": "A thin slab's edges differ from a thick crystal's, and may be those of either face. An empty level within 1.2 eV of the vacuum is left out.", "r²SCAN+rVV10": {"clean_slab_over_the_whole_zone": {"highest_filled": -8.31, "lowest_empty": -1.59}, "free_adsorbate": {"highest_filled": -5.14, "lowest_empty": -3.39}, "with_the_adsorbate_on_the_mesh": {"highest_filled": -5.39, "lowest_empty": -3.7, "shares_of_those_on_the_adsorbate": [0.99, 1.0]}}, "HSE06": {"clean_slab_over_the_whole_zone": {"highest_filled": -9.17, "lowest_empty": -1.4}, "free_adsorbate": {"highest_filled": -6.08, "lowest_empty": -2.71}, "with_the_adsorbate_on_the_mesh": {"highest_filled": -6.2, "lowest_empty": -3.02, "shares_of_those_on_the_adsorbate": [0.99, 0.99]}}}, "runs_below": "They are those on the slab with its adsorbate, and any that ran out of memory. The references' had like inputs, and are left out with their warnings. The first steps were stopped after six on purpose, which the DFT code can call a failure.", "run_times": ["relaxations with a learned potential, and not DFT (155 atoms): 67 s on one shared H100.", "search for poses with the learned potential PET-MAD-S 1.6.0 and D3 (155 atoms): 3,573 s on 16 vCPUs (AMD EPYC).", "r²SCAN+rVV10 first steps from several poses in the DFT code, 3 runs (155 atoms): 384 to 1,827 s each on 8 vCPUs (AMD EPYC, Intel Xeon).", "r²SCAN+rVV10 relaxation (155 atoms): 363 s on 8 vCPUs (AMD EPYC).", "run in the DFT code that needed more memory, 2 runs: 750 to 805 s each on 8 vCPUs (AMD EPYC).", "r²SCAN+rVV10 relaxation, 2 runs (155 atoms): 529 to 569 s each on 16 vCPUs (AMD EPYC).", "r²SCAN+rVV10 single point, 2 runs (155 atoms): 337 to 429 s each on 8 vCPUs (AMD EPYC).", "rev-vdW-DF2 and RPBE single points (155 atoms): 188 s on 8 vCPUs (AMD EPYC).", "HSE06 single point (155 atoms): 21 s on one H200.", "ωB97M-V single point (155 atoms): 67 s on one H200."]}